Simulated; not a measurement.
{"fragment": "SiI3OC(CH3)(CHC(CH3)(O))", "formula": "SiC5H7O2I3", "face": "CsCl-type RuSi(110)", "about": "Part of a network of reactions for the thermal atomic layer deposition of RuSi on itself. The slab was cut from the crystal at rev-vdW-DF2's lattice (a = 2.931 Å), and is 6.3 Å thick, with its lowest 50% of atoms held and Ru and Si outermost. In rev-vdW-DF2 it had the lowest surface energy of 8 endings of 5 low-index faces that aren't polar, each in its smallest cell, at chemical potentials midway between those of the film's equilibria with its two neighbouring solids. In rev-vdW-DF2's tests of this slab with Cl, CO and an adatom, a finer k-mesh than the energies' moved an energy of adsorption by up to 0.03 eV (1.5%), a wider cell (where the site was the same) by 0.02 eV (1.1%), and more held layers by 0.04 eV (2.2%), where the percentages are of those energies' mean size. The film is taken to be this form of the crystal, though it may grow in another, or be amorphous.", "method": "Plane-wave PAW DFT. rev-vdW-DF2 made the structures and vibrations, from starts that learned potentials proposed, and r²SCAN+rVV10, optB88-vdW and RPBE are single points on those structures. optB88-vdW is close kin to rev-vdW-DF2, so their agreement shows little, and RPBE has no dispersion, so it binds large fragments too weakly. A star marks what is adsorbed. Each fragment is alone in its cell on a clean face, where a film that grows is crowded and rough. Energies are electronic, with no zero-point energy unless they say so. The slab is Ru56Si56, with its lowest 56 atoms held, in a cell of 1.70 nm² by 25 Å, with a dipole correction. Its k-mesh is 2×2 shifted for structures and 3×3 for energies, which are extrapolated from a Gaussian smearing of 0.2 eV. Each energy had a search for lower electronic states. rev-vdW-DF2's also tested for a magnet, and the other methods have spin only where it found one. Free molecules and solids were relaxed in rev-vdW-DF2 too, in cells and meshes of their own, and each method has one cutoff for them and the slab. Atoms count as bonded within 1.22 times the sum of their covalent radii plus 0.1 Å, and hollows of different stacking aren't told apart. Wavenumbers are with the slab held still, so by the reduced mass the stretch of a bond to one of its atoms is too low, by up to about half where that atom is much the lighter.", "search": "The learned potential PET-MAD relaxed 112 starts, which were made by bringing the free molecule down onto the face, so a form that lies behind a barrier isn't among them. It then tried 96 changes to the lowest. Another learned potential relaxed 144 more starts. DFT relaxed 4 of the proposed structures.", "known_errors": ["Against 9 binding energies of H, O and small molecules on Ru, Rh and Ir, derived from measurements, the mean absolute error was 0.33 eV (29% of the mean size) in rev-vdW-DF2, 0.49 (43%) in r²SCAN+rVV10, 0.33 (29%) in optB88-vdW and 0.29 (25%) in RPBE. In rev-vdW-DF2, all of them were too strong. RPBE's error is mostly that of NH₃ and two alkanes, which it binds too weakly or not at all. In rev-vdW-DF2, 7 differences between them of over 0.2 eV (0.61 on average) were 25% off, and 100% had the right sign. So rev-vdW-DF2 missed our pass mark (0.2 eV and 25%, with differences under 50% off and 85% right in sign). Trends between faces are barely tested. No measured case had a halogen, a precursor or a large ligand, or was on Mo or a compound.", "A random 75 early fragments were searched again, about three times as hard and from another seed. In rev-vdW-DF2 that found a state over 0.1 eV lower (3% of a mean formation energy) in 6 of them, by at most 0.8 eV. The larger ones among them had had about 50 to 65 starts on PET-MAD, where later ones have 112."], "first_starts_that_became_something_else_on_PET-MAD": {"SiI2OC(CH3)(CHC(CH3)(O))* + I*": 15, "cyclo[C(CH3)CHC(CH3)OSiI3O]*": 5, "cyclo[C(CH3)CHC(CH3)OSiIO]* + 2 I*": 3, "cyclo[C(CH3)CHC(CH3)OSiI2O]* + I*": 1, "others": 2}, "adsorption_energy_eV": {"reaction": "SiI3OC(CH3)(CHC(CH3)(O))(g) → SiI3OC(CH3)(CHC(CH3)(O))*", "rev-vdW-DF2": -1.72, "r²SCAN+rVV10": -1.76, "optB88-vdW": -1.74, "RPBE": 0.89, "range": "2.65 eV, 173% of their mean size (0.04 eV without RPBE)", "signs": "differ, but only by RPBE's"}, "formation_energy_eV": {"reaction": "5 CH4(g) + 2 H2O(g) + SiH4(g) + 3 HI(g) → SiI3OC(CH3)(CHC(CH3)(O))* + 12 H2(g)", "rev-vdW-DF2": 1.19, "r²SCAN+rVV10": 1.73, "optB88-vdW": 0.95, "RPBE": 5.33, "range": "4.38 eV, 190% of their mean size (0.78 eV without RPBE)", "signs": "agree"}, "desorption": {"about": "Whole, by detailed balance with an ideal gas, assuming that every collision sticks with no barrier, on 15 sites a nm². It may react sooner. The adsorbate's atoms vibrate harmonically on a rigid slab, with imaginary modes and those under 50 cm⁻¹ raised to that, which understates the entropy of what is loosely bound.", "°C": [200, 300, 400], "rev-vdW-DF2_zero_point_change_on_adsorbing_eV": -0.02, "free_energy_of_adsorption_at_10_Pa_eV": {"rev-vdW-DF2": [-0.11, 0.22, 0.55], "r²SCAN+rVV10": [-0.16, 0.18, 0.51], "optB88-vdW": [-0.14, 0.19, 0.53]}, "log10_rate_constant_per_s": {"rev-vdW-DF2": [2.4, 5.5, 7.6], "r²SCAN+rVV10": [1.9, 5.1, 7.3], "optB88-vdW": [2.1, 5.2, 7.4], "range": [0.5, 0.4, 0.3]}, "unbound_at_this_structure_or_too_weakly_bound_for_a_rate_in": ["RPBE"]}, "in_rev-vdW-DF2": {"bonded": "O to 1 Si; C to 1 Ru (×2); I to 1 Ru (×2)", "bonds_to_the_slab_Å": {"O6–Si(s)": [1.77], "C7–Ru(s)": [2.31], "C9–Ru(s)": [2.21], "I17–Ru(s)": [2.78], "I18–Ru(s)": [2.85]}, "own_bonds_Å": {"C1–C5": 1.5, "C5–O6": 1.35, "C5–C7": 1.4, "C7–C9": 1.51, "C9–C10": 1.53, "C9–O14": 1.47, "O14–Si15": 1.62, "Si15–I16": 2.47, "Si15–I17": 2.56, "Si15–I18": 2.51}, "bader_charge_e": -0.87, "bader_charges_e": {"C1": 0.03, "C5": 0.53, "O6": -1.31, "C7": -0.11, "C9": 0.28, "C10": 0.03, "O14": -1.38, "Si15": 1.85, "I16": -0.41, "I17": -0.25, "I18": -0.27}, "work_function_eV": {"clean": 5.13, "with_it": 4.33}, "d_band_centre_of_the_bonded_atoms_when_clean_eV": -1.32, "largest_move_of_a_slab_atom_Å": 0.4, "wavenumbers_cm-1": "22 29 32 49 61 67 76 89 90 99 132 151 172 200 228 237 245 269 294 315 332 360 390 413 471 499 571 604 680 784 859 892 941 994 998 1019 1048 1132 1168 1290 1350 1352 1404 1415 1425 1430 1474 2905 2921 2979 3004 3010 3034 3053", "poses_and_their_eV_above_it_on_the_structures_mesh": [["O to 1 Si; C to 1 Ru (×2); I to 1 Ru (×2)", 0.0], ["C to 1 Ru (×3); O to 1 Si; I to 1 Ru (×2)", 0.08], ["O to 1 Ru; C to 1 Ru (×2); I to 1 Ru (×2)", 0.14]], "structure_Å": "C1 0.00 0.00 3.13; H2 -0.95 0.36 2.72; H3 0.10 0.42 4.14; H4 -0.02 -1.10 3.20; C5 1.17 0.48 2.32; O6 1.16 1.80 2.03; C7 2.35 -0.26 2.17; H8 2.33 -1.25 2.64; C9 3.70 0.42 2.10; C10 3.93 1.54 3.11; H11 4.98 1.87 3.06; H12 3.73 1.17 4.14; H13 3.29 2.40 2.92; O14 4.69 -0.61 2.41; Si15 4.98 -1.87 3.39; I16 4.68 -1.53 5.81; I17 3.69 -3.98 2.71; I18 7.33 -2.31 2.64; Si(s) 1.68 2.07 0.36; Ru(s) 1.68 -0.69 0.00; Ru(s) 3.97 1.02 -0.01; Ru(s) 4.04 -4.04 -0.05; Ru(s) 6.50 -2.33 -0.09"}, "run_times": ["a search for a fragment's poses with the learned potential PET-MAD (130 atoms): 1,550 s on 16 vCPUs (AMD EPYC).", "relaxations with a learned potential, and not DFT (130 atoms): 46 s on one shared H100.", "rev-vdW-DF2 relaxation of a slab, 5 runs (112 to 130 atoms): 51 to 701 s each on 16 vCPUs (AMD EPYC, Intel Xeon).", "rev-vdW-DF2 single point on a slab, with a search for lower electronic states, 4 runs (112 to 130 atoms): 32 to 483 s each on 16 vCPUs (AMD EPYC).", "r²SCAN+rVV10 single point on a slab, with a search for lower electronic states, 2 runs (112 to 130 atoms): 232 to 801 s each on 16 vCPUs (AMD EPYC).", "optB88-vdW single point on a slab, with a search for lower electronic states, 2 runs (112 to 130 atoms): 64 to 93 s each on 16 vCPUs (AMD EPYC).", "RPBE single point on a slab, with a search for lower electronic states, 2 runs (112 to 130 atoms): 51 to 172 s each on 16 vCPUs (AMD EPYC, Intel Xeon).", "rev-vdW-DF2 force constants of an adsorbate by finite differences in the DFT code, 3 runs (130 atoms): 1,208 to 1,493 s each on 16 vCPUs (AMD EPYC, Intel Xeon)."]}